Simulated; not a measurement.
{"formula": "Na3Sc3RuO8", "space_group": "R-3m", "property": "effective masses", "method": {"name": "r²SCAN without spin–orbit coupling or phonons, as the bare bands' conductivity masses, averaged over each edge's carriers at 300 K", "program": "The DFT code and BoltzTraP2 26.3.1"}, "notes": ["A carrier's mass is the harmonic mean over directions.", "The distance to the next band is the least at one k-point, among the states within 0.1 eV of the edge.", "The masses are averaged over magnetic domains.", "The moments are held in their order, which a real crystal may have lost at 300 K. Another order, even of nearly the same energy, can halve or double a heavy mass.", "Values are capped at 50 mₑ. A heavier mass is only rough, and the interpolation's noise can make it far too light.", "The remaining notes are on the crystal's structure and ground state.", "r²SCAN can choose the wrong magnetic order, or give one to a crystal that really has none."], "caution": "Some of these results are doubtful; see the notes after them.", "values": {"electron_mass_mₑ": 15, "electron_masses_by_direction_mₑ": {"in the ab plane": 11, "along c": "over 50"}, "electron_density_of_states_mass_mₑ": 13, "effective_density_of_conduction_states_at_300_K_per_cm3": 1.1e+21, "distance_to_the_next_conduction_band_of_its_spin_eV": 0.0, "hole_mass_mₑ": 5.3, "hole_masses_by_direction_mₑ": {"in the ab plane": 4.5, "along c": 8.8}, "hole_density_of_states_mass_mₑ": 5.8, "effective_density_of_valence_states_at_300_K_per_cm3": 3.5e+20, "distance_to_the_next_valence_band_of_its_spin_eV": 0.59}, "structure": {"cell": {"a": 6.248, "c": 16.269}, "sites": [["Na", "9d", 0.5, 0, 0.5], ["Sc", "9e", 0.5, 0, 0], ["Ru", "3a", 0, 0, 0], ["O", "6c", 0, 0, 0.266], ["O", "18h", 0.1599, 0.8401, 0.0654]], "relaxed_in": "r²SCAN", "starting_structure": "a calculated one from the Alexandria database"}, "ground_state": {"method": "r²SCAN", "program": "dft", "energy_above_hull_meV_per_atom": 22, "magnetic_order": "antiferromagnetic"}, "notes_on_the_results": {"notes": ["Electrons: 10.6 mₑ in the ab plane and 110 along c, with a harmonic mean of 15.2. Their density-of-states mass, with all bands and valleys, is 12.6 mₑ. At the edge's own wavevector, the next band of its spin lies 0.09 eV higher. Among the states within 0.1 eV of the edge, that vertical distance falls to zero.", "The gap of these bands, 0.53 eV, is well under HSE06's, 2.05, but HSE06 can overstate the gaps of such compounds, so either may be the nearer.", "The real crystal may be a metal, without these band edges.", "The magnetic cell is twice as large as the crystal's primitive cell. That folds the bands, so the next band can be the same one, brought from another wavevector.", "The remaining notes are on the crystal's structure and ground state.", "In its magnetic order, a distortion strains the crystal by up to 0.4% and shifts atoms by up to 0.03 Å, which is averaged out in the structure that is given.", "Without a U, the gap in r²SCAN of a compound with moments on an open d shell can be several times too narrow.", "The ground state leaves out spin–orbit coupling, which is strong on Ru, and can change or remove the moments, and with them the order and any gap."], "on_the_method": {"known_error": "We have no test on magnets or on bands as narrow as its electrons' and holes', whose masses depend strongly on the functional, and whose real carriers often hop as small polarons."}}, "run_times": {"this_property": ["r²SCAN single point with band energies, 4 runs (30 atoms, 96 k-points, spin-polarised): from 62 s (bands at 48 k-points) to 2.8 min (bands at 320 k-points) on 16 vCPUs (Intel Xeon), summing to 8.0 min.", "BoltzTraP2, band interpolation and Boltzmann transport (30 atoms, 6 bands, 303 irreducible k-points): 4 s on 4 vCPUs (Intel Xeon).", "Together these used 2.1 vCPU-hours."]}}